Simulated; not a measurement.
{"material": "amorphous Hf₈₈Ta₁₂ oxide", "family": "amorphous high-κ oxides", "design": {"base": "Hf", "second": "Ta", "second_percent": 12, "third": null, "third_percent": 0, "fourth": null, "fourth_percent": 0, "nitrogen": 0}, "nominal_atomic_percent": {"Hf": 28.76, "O": 67.32, "Ta": 3.92}, "method": "One cell of this glass, which learned potentials quenched from the melt and DFT then relaxed. One cell's values scatter about the glass's. Springs kept the hot anions from pairing. So fast a quench leaves more disorder than a real glass has, and the composition may really crystallise or unmix. VASP then calculated the cells in r²SCAN+rVV10 at one k-point, without spin. A cell counts as relaxed if no force is over 0.15 eV/Å. A learned potential proposes how the ions follow a strain or a field, and directions in which it slides are pinned. That can leave one cell's modulus a fifth too high. The moduli are Voigt's averages, an upper bound. Neighbours are counted within 1.32 times the cation's usual distance to its three nearest anions, and their means are over the cations. The mean bond length averages each kind of bond's median. The formation energy is from the elements' crystals and molecules, whose runs had their own cutoff and k-meshes, with no correction. The electrons' responses are plain r²SCAN's. The spectrum is of independent electrons on a finer mesh, with the empty bands raised by HSE06's shift. Tauc's line is fitted where α is 30,000 to 200,000 per cm, and no gap is given where it ends well below the cells' lowest transitions. The index is at 633 nm, from ε∞ in a finite field, with that spectrum's dispersion.", "check_against_measurements": {"summary": "Against measurements on dense films and bulk glasses of oxides and oxynitrides, this method's mean error, and its root-mean-square error in a change, were: density 1% low and 5% (45 cases); Young's modulus 18% low and 21% (29 cases); index 1% high and 3% (34 cases); dielectric constant κ 3% low and 37% (76 cases); Tauc gap 13% low and 23% (31 cases, and 1 with no value). Over amorphous materials of all sorts, they were 1% high and 2% for 50 bond lengths, and 1% high and 13% for 53 coordination numbers. No formation energy or thermal conductivity was compared.", "properties": {"density": {"bar": "met", "least_change_taken_as_resolved": "12%"}, "Young's modulus": {"bar": "missed, with an error in a change of 21% (23% among films), against a bar of 11% and 64% for predicting no change", "least_change_taken_as_resolved": "26%"}, "refractive index": {"bar": "missed, with an error in a change of 4.1% among films, against a bar of 3.5% and 19% for predicting no change", "least_change_taken_as_resolved": "7%"}, "dielectric constant κ": {"bar": "missed, with an error in a change of 37% (45% among films), against a bar of 15% and 90% for predicting no change", "least_change_taken_as_resolved": "57%"}, "Tauc gap": {"bar": "missed, with an error in a change of 23%, against a bar of 9% and 39% for predicting no change", "least_change_taken_as_resolved": "26%"}, "mean bond length": {"bar": "missed, with an error in a change of 2.7% among films, against a bar of 2% and 22% for predicting no change", "least_change_taken_as_resolved": "4%"}, "mean coordination number": {"bar": "missed, with an error in a change of 13% (15% among films), against a bar of 10% and 69% for predicting no change", "least_change_taken_as_resolved": "17%"}}}, "atoms_in_the_cell": {"Hf": 29, "O": 68, "Ta": 4}, "density_g_per_cm3": 9.499, "youngs_modulus_gpa": 132.695, "mean_coordination": 6.576, "mean_bond_length_angstrom": 2.099, "formation_energy_ev_per_atom": -3.627, "static_dielectric_constant": 21.899, "refractive_index": 2.125, "tauc_gap_ev": 4.842, "bulk_modulus_gpa": 115.566, "shear_modulus_gpa": 50.7, "electronic_dielectric_constant": 4.377, "hse06_gap_between_levels_at_gamma_ev": 4.89, "failures": [], "structure_from_the_learned_potential": {"cubic_cell_side_angstrom": 10.727, "positions_angstrom": {"Hf": [[6.974, 8.64, 2.565], [1.422, 0.732, 2.912], [1.07, 4.165, 5.836], [8.184, 5.881, 5.994], [4.364, 5.582, 10.197], [9.44, 10.129, 3.81], [5.207, 8.481, 10.572], [6.951, 10.411, 5.734], [7.023, 0.186, 9.41], [9.937, 8.548, 7.26], [8.054, 7.518, 9.436], [3.916, 3.529, 2.626], [0.766, 4.042, 2.28], [7.28, 2.93, 5.273], [3.471, 6.872, 2.49], [5.591, 7.548, 7.339], [8.783, 2.893, 0.239], [9.335, 9.772, 0.613], [3.639, 1.917, 5.821], [10.644, 0.88, 6.602], [3.85, 0.777, 0.131], [6.344, 1.082, 2.543], [5.887, 2.768, 8.131], [6.799, 4.628, 2.441], [4.0, 9.652, 4.819], [4.148, 5.299, 5.536], [2.546, 8.311, 7.728], [0.4, 5.78, 9.621], [2.567, 3.328, 8.609]], "O": [[5.646, 8.9, 5.91], [9.801, 6.822, 8.391], [1.477, 7.617, 9.443], [2.612, 5.01, 2.081], [10.552, 6.128, 3.31], [3.309, 3.464, 4.542], [8.847, 9.341, 9.003], [1.99, 5.78, 4.824], [9.588, 7.31, 0.068], [0.475, 9.051, 4.131], [0.205, 5.476, 0.89], [7.417, 8.608, 0.415], [3.249, 9.788, 6.682], [3.434, 9.604, 9.955], [7.764, 2.671, 9.085], [2.125, 2.49, 2.318], [9.097, 10.151, 6.15], [6.023, 5.977, 6.092], [4.736, 5.495, 3.55], [1.553, 2.199, 6.474], [8.545, 0.76, 10.62], [4.693, 4.166, 8.87], [5.157, 4.649, 1.139], [7.686, 7.418, 7.34], [2.527, 10.408, 1.474], [2.416, 5.025, 9.798], [10.229, 1.842, 8.369], [3.538, 7.233, 0.433], [5.421, 3.235, 6.121], [7.918, 10.497, 2.208], [7.299, 2.669, 1.551], [9.045, 2.285, 6.226], [9.408, 4.447, 9.624], [7.551, 6.604, 2.623], [10.437, 0.011, 2.102], [0.637, 9.906, 7.499], [2.925, 4.387, 6.844], [5.494, 1.489, 9.68], [7.598, 1.098, 4.336], [3.737, 7.074, 6.466], [7.573, 4.154, 7.103], [2.995, 8.087, 4.017], [7.777, 9.016, 4.393], [6.229, 6.584, 9.887], [6.217, 9.07, 8.82], [3.919, 1.962, 7.769], [9.272, 8.429, 2.33], [10.456, 2.743, 1.208], [0.039, 0.812, 4.525], [2.82, 0.524, 4.361], [0.335, 3.583, 4.127], [4.544, 1.74, 1.781], [0.425, 9.719, 10.568], [1.584, 7.763, 1.838], [4.17, 7.393, 8.819], [5.231, 7.837, 1.923], [1.055, 7.546, 6.579], [5.683, 10.385, 0.508], [8.51, 4.803, 1.352], [5.554, 10.03, 3.353], [5.165, 0.696, 5.422], [7.794, 4.619, 4.356], [6.874, 0.811, 7.46], [9.635, 7.297, 5.47], [2.608, 2.094, 10.147], [9.875, 4.783, 6.385], [0.668, 4.181, 8.141], [5.902, 3.01, 3.527]], "Ta": [[9.416, 6.514, 1.818], [9.361, 3.443, 7.916], [0.727, 7.306, 4.657], [1.918, 8.781, 0.319]]}}, "structure_relaxed_by_dft": {"cubic_cell_side_angstrom": 10.69, "positions_angstrom": {"Hf": [[6.952, 8.595, 2.558], [1.409, 0.705, 2.915], [1.069, 4.164, 5.818], [8.165, 5.873, 5.938], [4.319, 5.562, 10.147], [9.389, 10.134, 3.788], [5.192, 8.437, 10.542], [6.937, 10.371, 5.716], [7.008, 0.165, 9.368], [9.904, 8.502, 7.212], [8.023, 7.476, 9.389], [3.898, 3.493, 2.617], [0.758, 4.027, 2.285], [7.236, 2.905, 5.245], [3.457, 6.822, 2.487], [5.57, 7.517, 7.317], [8.746, 2.891, 0.244], [9.302, 9.733, 0.601], [3.624, 1.898, 5.805], [10.604, 0.875, 6.595], [3.848, 0.771, 0.102], [6.316, 1.063, 2.525], [5.867, 2.76, 8.102], [6.76, 4.613, 2.439], [3.998, 9.611, 4.805], [4.142, 5.275, 5.524], [2.532, 8.321, 7.712], [0.395, 5.772, 9.593], [2.539, 3.299, 8.574]], "O": [[5.631, 8.87, 5.888], [9.766, 6.795, 8.339], [1.469, 7.591, 9.405], [2.603, 4.983, 2.063], [10.524, 6.106, 3.304], [3.289, 3.453, 4.536], [8.793, 9.32, 8.974], [2.01, 5.76, 4.784], [9.572, 7.29, 0.051], [0.49, 9.074, 4.105], [0.204, 5.453, 0.891], [7.388, 8.556, 0.411], [3.274, 9.795, 6.677], [3.419, 9.566, 9.898], [7.742, 2.683, 9.054], [2.108, 2.471, 2.336], [9.066, 10.123, 6.141], [6.015, 5.965, 6.056], [4.737, 5.46, 3.539], [1.55, 2.198, 6.474], [8.505, 0.767, 10.588], [4.663, 4.144, 8.841], [5.125, 4.634, 1.132], [7.674, 7.418, 7.292], [2.535, 10.352, 1.475], [2.384, 4.999, 9.769], [10.205, 1.843, 8.357], [3.506, 7.218, 0.445], [5.381, 3.237, 6.105], [7.884, 10.447, 2.188], [7.266, 2.66, 1.564], [9.003, 2.269, 6.216], [9.369, 4.454, 9.598], [7.532, 6.576, 2.636], [10.394, 0.023, 2.081], [0.656, 9.865, 7.473], [2.919, 4.379, 6.835], [5.486, 1.484, 9.66], [7.603, 1.072, 4.307], [3.724, 7.067, 6.448], [7.536, 4.142, 7.058], [2.961, 8.052, 4.015], [7.761, 8.975, 4.382], [6.209, 6.548, 9.836], [6.187, 9.025, 8.786], [3.907, 1.94, 7.756], [9.241, 8.401, 2.316], [10.407, 2.728, 1.221], [0.039, 0.834, 4.518], [2.819, 0.515, 4.356], [0.313, 3.573, 4.129], [4.519, 1.718, 1.766], [0.43, 9.689, 10.522], [1.562, 7.725, 1.864], [4.148, 7.352, 8.801], [5.207, 7.789, 1.929], [1.072, 7.541, 6.529], [5.664, 10.333, 0.527], [8.455, 4.798, 1.324], [5.531, 9.973, 3.353], [5.177, 0.713, 5.379], [7.78, 4.582, 4.331], [6.848, 0.819, 7.436], [9.624, 7.283, 5.43], [2.587, 2.097, 10.138], [9.832, 4.771, 6.353], [0.648, 4.183, 8.097], [5.868, 2.978, 3.525]], "Ta": [[9.389, 6.492, 1.807], [9.322, 3.445, 7.887], [0.778, 7.313, 4.598], [1.919, 8.753, 0.341]]}}, "run_times": ["melt and quench on the learned potential PET-MAD-S 1.6 (with VASP's single points, to correct its pressure), 6 runs (101 atoms): 5,211 to 10,209 s each on 4 vCPUs (AMD EPYC, Intel Xeon).", "r²SCAN+rVV10 relaxation in VASP, 6 runs (101 atoms): 393 to 1,089 s each on 16 vCPUs (AMD EPYC).", "r²SCAN response to a field in VASP, 4 runs (101 atoms): 1,624 to 1,939 s each on 16 vCPUs (AMD EPYC).", "r²SCAN+rVV10 force constants in VASP, 4 runs (101 atoms): 572 to 744 s each on 16 vCPUs (AMD EPYC).", "r²SCAN+rVV10 elastic constants in VASP, 6 runs (101 atoms): 815 to 1,511 s each on 16 vCPUs (AMD EPYC).", "HSE06 levels in VASP, 4 runs (101 atoms): 273 to 450 s each on 16 vCPUs (AMD EPYC).", "r²SCAN optical spectrum in VASP, 4 runs (101 atoms): 448 to 874 s each on 16 vCPUs (AMD EPYC, Intel Xeon)."]}